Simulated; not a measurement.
{"formula": "LaN", "space_group": "P6_3mc", "property": "second-order optical susceptibility", "method": {"name": "r²SCAN perturbation theory to third order, for the electrons at low frequency with the ions held", "program": "The DFT code, with our own scripts for the figures over directions", "known_error": "In our tests on CdTe, ZnGeP₂, GaAs and ZnO, whose gaps in r²SCAN are under 1.5 eV, the largest entries were 1.2, 1.2, 1.35 and 3.2 times those measured with infrared light (ZnO's by Zu et al., arXiv:2304.14532), and a smaller entry was far rougher."}, "notes": ["The response has local fields but no excitons, and keeps r²SCAN's own gap, which is about 1.4 eV on its k-mesh, though a mesh can miss the band edges.", "d is half of χ⁽²⁾, in Voigt's notation with x along a and z along c. Symmetry, and Kleinman's at low frequency, gives the entries that aren't listed, and all change sign in the inverted crystal.", "A powder's d is Kurtz and Perry's root mean square over orientations, which ignores phase matching. The largest d is a size, without its sign.", "Miller's ratio is the powder's d over the cube of the mean linear susceptibility.", "The remaining notes are on the crystal's structure and ground state.", "The gap in r²SCAN is typically 20 to 30% too narrow, by our tests."], "caution": "The crystal's structure or ground state is in some doubt; see the notes after the results.", "structure": {"cell": {"a": 4.157, "c": 5.857}, "sites": [["La", "2b", "1/3", "2/3", 0], ["N", "2b", "1/3", "2/3", 0.4207]], "relaxed_in": "r²SCAN", "starting_structure": "a calculated one from the Alexandria database"}, "values": {"powder_d_pm_per_V": 16.9, "largest_d_with_pump_and_harmonic_polarised_alike_pm_per_V": 34.7, "light_polarised_for_that_d": "along c", "d_pm_per_V": {"d33": 34.7, "d31": -13.9}, "refractive_indices_for_light_polarised": {"across c": 2.569, "along c": 2.538}, "miller_ratio_pm_per_V": 0.099}, "ground_state": {"method": "r²SCAN", "program": "dft", "energy_above_hull_meV_per_atom": 26, "magnetic_order": "none"}, "notes_on_the_results": {"notes": ["The remaining notes are on the crystal's structure and ground state.", "The crystal lies 26 meV per atom above another structure of this formula, one from our own calculations in space group I4mm.", "Another structure of this formula, a measured one (COD 1537959) in space group Fm-3m, lies 15 meV per atom below the crystal."]}, "run_times": {"this_property": ["r²SCAN DFPT Raman tensors and χ⁽²⁾ with their ground state (4 atoms, 144 k-points, 486-point k-mesh for the density and further k-points of its own for the field's response): 59 s on 16 vCPUs (Intel Xeon)."]}}